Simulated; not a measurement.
{"step": "CH2* → CH* + H*", "face": "CsCl-type RuSi(110)", "about": "Part of a network of reactions for the thermal atomic layer deposition of RuSi on itself. The slab was cut from the crystal at rev-vdW-DF2's lattice (a = 2.931 Å), and is 6.3 Å thick, with its lowest 50% of atoms held and Ru and Si outermost. In rev-vdW-DF2 it had the lowest surface energy of 8 endings of 5 low-index faces that aren't polar, each in its smallest cell, at chemical potentials midway between those of the film's equilibria with its two neighbouring solids. In rev-vdW-DF2's tests of this slab with Cl, CO and an adatom, a finer k-mesh than the energies' moved an energy of adsorption by up to 0.03 eV (1.5%), a wider cell (where the site was the same) by 0.02 eV (1.1%), and more held layers by 0.04 eV (2.2%), where the percentages are of those energies' mean size. The film is taken to be this form of the crystal, though it may grow in another, or be amorphous.", "method": "Plane-wave PAW DFT in our DFT code. rev-vdW-DF2 made the structures and vibrations, from starts that learned potentials proposed, and r²SCAN+rVV10, optB88-vdW and RPBE are single points on those structures. optB88-vdW is close kin to rev-vdW-DF2, so their agreement shows little, and RPBE has no dispersion, so it binds large fragments too weakly. A star marks what is adsorbed. Each fragment is alone in its cell on a clean face, where a film that grows is crowded and rough. Energies are electronic, with no zero-point energy unless they say so. The slab is Ru32Si32, with its lowest 32 atoms held, in a cell of 0.97 nm² by 22.5 Å, with a dipole correction. Its k-mesh is 2×2 shifted for structures and 3×3 for energies, which are extrapolated from a Gaussian smearing of 0.2 eV. Each energy had a search for lower electronic states. rev-vdW-DF2's also tested for a magnet, and the other methods have spin only where it found one. Wavenumbers are with the slab held still, so by the reduced mass the stretch of a bond to one of its atoms is too low, by up to about half where that atom is much the lighter. Reactants and products are each at their lowest found, and apart, from runs that aren't among those timed here. Atoms count as bonded within 1.22 times the sum of their covalent radii plus 0.1 Å, and hollows of different stacking aren't told apart.", "search": "The learned potential PET-MAD began 18 scans and 40 guesses with the bonds half made, and refined the lowest, which it also tried at 24 other places. Another learned potential climbed from 32 copies of the lowest tops. DFT tried 2 of the lowest paths, and a lower one may exist. Moves between sites and conformers are taken to be faster than the step. One calculator jumped between all these structures, which is the likely cause of any warning on its trajectory's energy.", "known_errors": ["Against 15 barriers of small molecules on Ru, Rh, Ir and NiAl, derived from measurements (three are those of functionals that match molecular beams, one of them RPBE), the mean absolute error was 0.41 eV (46% of the mean size) in rev-vdW-DF2, 0.50 (55%) in r²SCAN+rVV10, 0.35 (39%) in optB88-vdW and 0.16 (18%) in RPBE. On average rev-vdW-DF2 put the 7 from the gas 0.56 eV (77%) too low, the 5 splittings on the surface 0.29 eV (31%) too low and the 3 recombinations 0.28 eV (22%) too high. In rev-vdW-DF2, 29 differences between them of over 0.2 eV (0.87 on average) were 58% off, and 86% had the right sign. So rev-vdW-DF2 missed our pass mark (0.2 eV and 25%, with differences under 50% off and 85% right in sign). RPBE met it. Trends between faces are barely tested. No measured case had a halogen, a precursor or a large ligand, or was on Mo or a silicide.", "A random 162 steps were searched again on PET-MAD alone, about three times as hard and from another seed. In rev-vdW-DF2 its top was over 0.1 eV lower (about 14% of a typical barrier) in 24, and that much higher in 11. Only 10 of the lower ones were converged saddles that lead to the products, and those were at most 0.5 eV lower.", "As a test of the program alone, VASP made r²SCAN+rVV10 single points on the same structures for 1099 steps of smaller fragments without spin. Its barriers differed from our DFT code's by a mean 0.004 eV (0.6% of their mean size), and by at most 0.03."], "outcome": "The top is a saddle that was converged on DFT's forces, with a negative curvature along its mode. DFT relaxations from its two sides gave the structures before and after it. Those could stop at 0.05 eV/Å, so either may be a shelf and no true minimum.", "top_above_the_reactants_eV": {"rev-vdW-DF2": 0.24, "r²SCAN+rVV10": 0.29, "optB88-vdW": 0.27, "RPBE": 0.28, "range": "0.05 eV, 19% of their mean size (0.05 eV without RPBE)"}, "reaction_energy_eV": {"rev-vdW-DF2": 0.05, "r²SCAN+rVV10": 0.11, "optB88-vdW": 0.05, "RPBE": 0.11, "range": "0.06 eV, of values near zero (0.06 eV without RPBE)", "signs": "agree"}, "rates": {"about": "By transition-state theory, at kT/h over the highest in free energy of the top and the two sides, with no tunnelling, diffusion or count of equivalent paths. Where two fragments meet, a constant is per site, and is to be multiplied by both coverages. The adsorbate's atoms vibrate harmonically on a rigid slab, with imaginary modes and those under 50 cm⁻¹ raised to that, which understates the entropy of what is loosely bound.", "°C": [200, 300, 400], "forward": {"rev-vdW-DF2_zero_point_change_to_the_top_eV": -0.08, "rev-vdW-DF2_prefactor_over_the_top_at_300_°C_per_s": "7.3e+12", "log10_rate_constant_per_s": {"rev-vdW-DF2": [11.1, 11.5, 11.7], "r²SCAN+rVV10": [10.6, 11.0, 11.3], "optB88-vdW": [10.8, 11.2, 11.5], "RPBE": [10.7, 11.2, 11.5], "range": [0.5, 0.5, 0.4], "range_without_RPBE": [0.5, 0.5, 0.4]}}, "backward": {"rev-vdW-DF2_zero_point_change_to_the_top_eV": 0.01, "rev-vdW-DF2_prefactor_over_the_top_at_300_°C_per_s": "5.3e+12", "log10_rate_constant_per_s": {"rev-vdW-DF2": [10.6, 11.0, 11.3], "r²SCAN+rVV10": [10.7, 11.1, 11.3], "optB88-vdW": [10.3, 10.7, 11.0], "RPBE": [10.9, 11.2, 11.4], "range": [0.6, 0.5, 0.4], "range_without_RPBE": [0.4, 0.4, 0.3]}}}, "in_rev-vdW-DF2": {"apart": {"CH2*": "C to 2 Ru and 1 Si; H to 1 Ru", "CH*": "C to 2 Ru and 1 Si", "H*": "H to 1 Ru"}, "along_the_path": {"before": {"eV_against_the_top_on_the_structures_mesh": -0.25, "parting_C1–H3_Å": 1.16, "bonded": "C to 2 Ru and 1 Si; H to 1 Ru"}, "top": {"eV_against_the_top_on_the_structures_mesh": 0.0, "parting_C1–H3_Å": 1.6, "bonded": "C to 2 Ru and 1 Si; H to 1 Ru"}, "after": {"eV_against_the_top_on_the_structures_mesh": -0.23, "parting_C1–H3_Å": 2.36, "bonded": "C to 2 Ru and 1 Si; H to 1 Ru"}}, "at_the_top": {"bonds_to_the_slab_Å": {"C1–Si(s)": [1.84], "C1–Ru(s)": [2.11, 2.14], "H3–Ru(s)": [1.66]}, "own_bonds_Å": {"C1–H2": 1.1}, "bader_charge_e": -1.02, "bader_charges_e": {"C1": -1.05, "H2": 0.08, "H3": -0.04}, "work_function_eV": {"clean": 5.14, "with_it": 4.93}, "d_band_centre_of_the_bonded_atoms_when_clean_eV": -1.33, "largest_move_of_a_slab_atom_Å": 0.3, "wavenumbers_cm-1": "761i 378 437 507 604 738 1003 1892 3030", "structure_Å": "C1 0.00 0.00 1.12; H2 0.10 0.22 2.19; H3 -0.20 -1.52 1.57; Si(s) -1.26 0.82 0.05; Ru(s) 1.61 0.58 -0.11; Ru(s) -0.03 -1.79 -0.05"}}, "run_times": ["a search for a fragment's poses with the learned potential PET-MAD (67 atoms): 100 s on 16 vCPUs (AMD EPYC).", "a search for a step's saddles with the learned potential PET-MAD (67 atoms): 415 s on 16 vCPUs (AMD EPYC).", "rev-vdW-DF2 search for a saddle and its ends in our DFT code, with the learned potential PET-MAD choosing the steps (67 atoms): 387 s on 16 vCPUs (AMD EPYC).", "rev-vdW-DF2 relaxation of a slab in our DFT code (64 atoms): 22 s on 16 vCPUs (AMD EPYC).", "rev-vdW-DF2 single point on a slab in our DFT code, with a search for lower electronic states, 3 runs (64 to 67 atoms): 13 to 206 s each on 16 vCPUs (AMD EPYC).", "r²SCAN+rVV10 single point on a slab in our DFT code, with a search for lower electronic states, 2 runs (64 to 67 atoms): 57 to 121 s each on 16 vCPUs (AMD EPYC).", "optB88-vdW single point on a slab in our DFT code, with a search for lower electronic states, 2 runs (64 to 67 atoms): 25 to 47 s each on 16 vCPUs (AMD EPYC).", "RPBE single point on a slab in our DFT code, with a search for lower electronic states, 2 runs (64 to 67 atoms): 15 to 33 s each on 16 vCPUs (AMD EPYC).", "searches for saddles and their ends with a learned potential, and not DFT (67 atoms): 13 s on one shared H100.", "rev-vdW-DF2 force constants of an adsorbate by finite differences in our DFT code (67 atoms): 275 s on 16 vCPUs (AMD EPYC)."]}